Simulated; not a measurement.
{"formula": "CaAl4S7", "space_group": "Pmn2_1", "property": "point defect", "of": {"defect": "interstitial H"}, "method": {"name": "DD-RSH-CAM supercell at one k-point, with the atoms held where r²SCAN left them after a search in PBEsol, and corrected for its size", "program": "VASP 6.6.1, with our DFT code for the band gap and the permittivities, and pydefect 0.10.1 for the correction", "known_error": "Hydrogen's levels were 0.13 eV from measured ones on average in eight semiconductors, though in wide gaps it came out deep where a shallow state is also seen."}, "notes": ["Charges from +1 to −1 were calculated, in a supercell of 96 atoms whose images lie 12.5 Å apart. There, at one mean-value k-point, away from Γ, VASP relaxed eleven defect structures with PBEsol, and then, with r²SCAN, the best at each charge that the defect held. A relaxation stops, often at its first step in the second functional, once it is predicted to gain under 4 meV more in the first or 8 meV in the second, and that gain is counted. One that runs out of steps may have up to 50 meV left. The size correction (after Kumagai and Oba) uses a static permittivity of 6.9 to 8.2 by axis.", "Only its likeliest places were calculated, so a lower one may have been missed. Only the nearest neighbours are listed, so longer bonds may be left out.", "The remaining notes are on the crystal's structure and ground state.", "The gap in r²SCAN is typically 20 to 30% too narrow, by our tests."], "values": {"host_band_gap_eV": 5.49, "stable_charges": [1, -1], "transition_levels": [{"charges": "+1/-1", "above_valence_band_eV": 3.11, "below_conduction_band_eV": 2.39}]}, "structure": {"cell": {"a": 15.119, "b": 6.263, "c": 6.065}, "sites": [["Ca", "2a", 0, 0.0793, 0], ["Al", "4b", 0.1203, 0.6522, 0.2228], ["Al", "4b", 0.2493, 0.8352, 0.7341], ["S", "2a", 0, 0.812, 0.3603], ["S", "4b", 0.1184, 0.7286, 0.8612], ["S", "4b", 0.1191, 0.3064, 0.3114], ["S", "4b", 0.2448, 0.8176, 0.3543]], "relaxed_in": "r²SCAN", "starting_structure": "a guess, made by putting other elements into another crystal's structure, and relaxing or resizing it with learned potentials"}, "ground_state": {"method": "r²SCAN", "program": "our DFT code", "energy_above_hull_meV_per_atom": 53, "magnetic_order": "none"}, "notes_on_the_results": {"notes": ["VASP then ran DD-RSH-CAM on three of the defect's structures and on the perfect cell, with the atoms held. Those are the states that were stable in r²SCAN or might become so, and the hybrid hasn't tested any other charge. The valence-band top is the perfect cell's highest level, moved by r²SCAN's step from its k-point to the true top, and the gap of 5.5 eV is DD-RSH-CAM's by our DFT code. DD-RSH-CAM's share of exact exchange falls from 100% at short range to 24% at long range, which is the inverse of the crystal's electronic permittivity, and is half way between at 0.4 Å.", "As the Fermi level rises through the gap, the defect's charge goes from +1 to −1. (+1/−1) lies 3.11 eV above the valence-band top and 2.39 eV below the conduction-band bottom. It takes more than one electron at once (negative U), and there the charge 0 lies 1.21 eV higher.", "Counting from the valence-band top, the study from r²SCAN's energies, in HSE06's gap of 4.5 eV, has (+1/−1) at 2.46 eV. That puts (+1/−1) 2.06 eV below HSE06's conduction-band bottom.", "At a charge of +1, it has 1 S at 1.36 Å. At a charge of −1, it has 2 Al at 1.84 to 1.93 Å and 1 Ca at 2.31 Å."]}, "run_times": {"this_property": ["Our DFT code, r²SCAN DFPT permittivity and Born charges with their ground state (24 atoms, 18 k-points, further k-points of its own for the field's response): 35 s on 16 vCPUs (Intel Xeon).", "Our DFT code, RPA@r²SCAN dielectric matrix at one q-point with its ground state (24 atoms, 2 k-points, 2,396 empty bands, 100 eV screening cutoff): 3.9 min on 16 vCPUs (Intel Xeon).", "Our DFT code, DD-RSH-CAM single point (24 atoms, 12 k-points): 2.0 min on 16 vCPUs (Intel Xeon).", "Our DFT code, DD-RSH-CAM's screened stand-in single point with band energies (24 atoms, 12 k-points, bands at 5 k-points): 4.5 min on 16 vCPUs (Intel Xeon).", "Our DFT code, r²SCAN single point (24 atoms, 18 k-points): 22 s on 4 vCPUs (AMD EPYC).", "Our DFT code, HSE06 single point with band energies (24 atoms, 12 k-points, bands at 5 k-points): 2.7 min on 16 vCPUs (AMD EPYC).", "Our DFT code, r²SCAN single point with band energies (24 atoms, 36 k-points, bands at 4 k-points): 35 s on 4 vCPUs (AMD EPYC).", "Our DFT code, r²SCAN DFPT Γ-point phonons, permittivity and Born charges with their ground state (24 atoms, 18 k-points, further k-points of its own for the field's response): 76 s on 16 vCPUs (AMD EPYC).", "pydefect, finite-size charge corrections, 13 runs: 2 to 4 s each on 4 vCPUs (AMD EPYC), summing to 33 s.", "Its runs, timed or not, include those on the perfect crystal, and the semilocal search for the defect's structures."]}}